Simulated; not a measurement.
{"formula": "Y3CuO6", "space_group": "P-1", "property": "surface energy and band edges", "of": {"face": "(1 -1 0)", "termination": "O, with O at 0.17 Å and O at 0.53 Å beneath it as cut"}, "method": {"name": "r²SCAN on a slab, with HSE06 for the band edges that are marked so", "program": "dft", "known_error": "In our tests on ten faces, ionisation energies were on average 0.4 eV off in HSE06 and 0.8 in r²SCAN, and up to 1.1 and 1.7 too low (MgO), and seven faces' affinities 0.3 and 0.4 eV off on average, and up to 0.9 and 1.2; the surface energy is untested."}, "notes": ["The band edges are the crystal's own, and leave out the face's states in the gap.", "The cut breaks 13.9 Y–O (2.26 to 2.37 Å) bonds per nm², for the two new faces together.", "The slab is bare and stoichiometric. A learned potential (PET-OMat) chose its cut and starting positions, from which r²SCAN relaxed it, with its middle held. A reconstruction may have been missed.", "The remaining notes are on the crystal's structure and ground state.", "In our tests on oxides and fluorides of Cu or Ag that is beyond divalent, the gap in r²SCAN was typically 45 to 65% narrower than HSE06's, which may itself be too wide."], "values": {"surface_energy_J_per_m2": 0.96, "ionisation_energy_eV": 6.3, "electron_affinity_eV": 5.17, "ionisation_energy_hse06_eV": 7.0, "electron_affinity_hse06_eV": 4.74, "gap_at_face_eV": 0.93, "filled_surface_states_above_valence_top_eV": 0.2, "tensile_surface_stress_averaged_over_directions_N_per_m": 1.5, "outer_atoms_move_out_from_slab_middle_A": {"O": -0.06}}, "structure": {"cell": {"a": 3.579, "b": 5.394, "c": 6.826, "alpha": 91.11, "beta": 102.29, "gamma": 91.53}, "sites": [["Y", "1a", 0, 0, 0], ["Y", "2i", 0.3908, 0.468, 0.73], ["Cu", "1b", 0, 0, 0.5], ["O", "2i", 0.1236, 0.8049, 0.302], ["O", "2i", 0.1499, 0.2904, 0.388], ["O", "2i", 0.4798, 0.7428, 0.9788]], "relaxed_in": "r²SCAN", "starting_structure": "a calculated one from the Open Quantum Materials Database", "slab": {"atoms": 60, "thickness_A": 17.9, "surface_cell": {"a": 6.39, "b": 6.83, "gamma": 97.8}}}, "ground_state": {"method": "r²SCAN", "program": "dft", "energy_above_hull_meV_per_atom": 20, "magnetic_order": "none"}, "run_times": {"this_property": ["The learned potential PET-OMat, first guess at the structure, which DFT may not use (10 atoms): 10 s on 4 vCPUs (AMD EPYC).", "The learned potential PET-OMat, screening and relaxations of candidate slabs, 3 runs (at most 128 atoms): from 50 s (1 face) to 5.1 min (14 faces) on 16 vCPUs (Intel Xeon), summing to 6.9 min.", "r²SCAN relaxation in a fixed cell, 7 runs (cell with vacuum): from 18 s (40 atoms, 9 k-points, 5 steps) to 2.2 min (60 atoms, 36 k-points, 5 steps) on 16 vCPUs (AMD EPYC), summing to 5.8 min.", "r²SCAN single point, 10 runs: from 7 s (20 atoms, 4×4×4 k-mesh) to 3.0 min (60 atoms, 81 k-points, cell with vacuum) on 16 vCPUs (AMD EPYC), summing to 9.9 min.", "r²SCAN single point, 2 runs (40 atoms, 4 k-points, cell with vacuum): 20 to 21 s each on 4 vCPUs (AMD EPYC).", "r²SCAN single point, 2 runs (10 atoms, 108 k-points): 6 to 8 s each on 4 vCPUs (Intel Xeon 6975P-C).", "r²SCAN single point (20 atoms, 810 k-points): 48 s on 16 vCPUs (AMD EPYC).", "r²SCAN single point with band energies, 2 runs (60 atoms, 12 k-points, bands at 20 k-points, cell with vacuum): 40 to 51 s each on 16 vCPUs (AMD EPYC).", "r²SCAN single point with band energies, 2 runs (10 atoms, bands at 1 k-point): 7 s (64 k-points) and 11 s (128 k-points) on 4 vCPUs (AMD EPYC).", "HSE06 single point with band energies (10 atoms, 128 k-points, bands at 1 k-point): 29 s on 16 vCPUs (AMD EPYC).", "HSE06 single point, 3 runs (40 atoms, cell with vacuum): from 36 s (4 k-points) to 2.9 min (16 k-points) on 16 vCPUs (AMD EPYC), summing to 4.1 min.", "Together these used 8.0 vCPU-hours.", "These runs were for 3 cuts of its faces together."]}}